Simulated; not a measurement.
{"step": "SiH2I2* → SiHI2* + H*", "covered_by": "Si*, 12 in the cell, or 8.8 a nm²", "face": "C54-TiSi₂(111)", "about": "Part of a network of reactions for the thermal atomic layer deposition of TiSi2 on itself. The slab was cut from the crystal at rev-vdW-DF2's lattice (a = 4.805, b = 8.267, c = 8.541 Å), and is 6.9 Å thick, with its lowest 42% of atoms held and Si outermost. In rev-vdW-DF2 it had the lowest surface energy of 26 endings of 9 low-index faces that aren't polar, each in its smallest cell, at chemical potentials midway between those of the film's equilibria with its two neighbouring solids. In rev-vdW-DF2's tests of this slab with Cl, CO and an adatom, a finer k-mesh than the energies' moved an energy of adsorption by up to 0.01 eV (1.1%), a wider cell (where the site was the same) by 0.006 eV (0.5%), and more held layers by 0.04 eV (3.5%), where the percentages are of those energies' mean size. The film is taken to be this form of the crystal, though it may grow in another, or be amorphous.", "method": "Plane-wave PAW DFT in our DFT code. rev-vdW-DF2 made the structures and vibrations, from starts that learned potentials proposed, and r²SCAN+rVV10, optB88-vdW and RPBE are single points on those structures. optB88-vdW is close kin to rev-vdW-DF2, so their agreement shows little. RPBE has no dispersion, so it binds large fragments too weakly, to the slab and to each other. A star marks what is adsorbed. Energies are electronic, with no zero-point energy unless they say so. PET-MAD ran with D3 dispersion. The slab is Ti24Si48, with its lowest 30 atoms held, in a cell of 1.36 nm² by 27.5 Å, with a dipole correction. Its k-mesh is 2×2 shifted for structures and 3×3 for energies, which are extrapolated from a Gaussian smearing of 0.2 eV. Each energy had a search for lower electronic states. rev-vdW-DF2's also tested for a magnet, and the other methods have spin only where it found one. In a bond or a structure the slab's atoms are marked (s) and the layer's (l), and z is from the slab's highest atom under the layer alone. Atoms count as bonded within 1.22 times the sum of their covalent radii plus 0.1 Å, and hollows of different stacking aren't told apart. Wavenumbers are with the slab held still, so by the reduced mass the stretch of a bond to one of its atoms is too low, by up to about half where that atom is much the lighter. The layer is held still too, so the stretch of a heavy atom's bond to one of its light atoms can be several times too low. The layer serves as the surface. Its atoms stay near their places in the lowest arrangement found in which all touch the slab, and none of the slab's moves by over about 1.8 Å. Each energy is taken against that layer alone. Whatever the equation names is added to the whole layer. Whether such a layer would form, or last at a process's temperature, isn't tested here. Each reactant and product is at its lowest found, in a cell of its own with the whole layer. But SiH2I2* was sought by landing the free molecule, so a lower form may lie behind a barrier. A path may pass through such a form, and the values still count from the given one.", "the_layer_alone_in_rev-vdW-DF2": {"copies_by_their_bonds": {"Si to 4 Si and 2 Ti": 6, "Si to 2 Si and 1 Ti": 6}, "contacts_of_bonding_length_between_copies": {"Si–Si": 12}, "it_rebuilds_the_face": "It moves atoms of the slab by up to about 1.2 Å."}, "search": "The learned potential PET-MAD began 18 scans and 40 guesses with the bonds half made, and refined the lowest. DFT tried 3 of its lowest paths, and a lower one may exist. Moves between sites are taken to be faster than the step.", "known_errors": ["Against 15 barriers of small molecules on Ru, Rh, Ir and NiAl, derived from measurements (three are those of functionals that match molecular beams, one of them RPBE), the mean absolute error was 0.41 eV (46% of the mean size) in rev-vdW-DF2, 0.50 (55%) in r²SCAN+rVV10, 0.35 (39%) in optB88-vdW and 0.16 (18%) in RPBE. On average rev-vdW-DF2 put the 7 from the gas 0.56 eV (77%) too low, the 5 splittings on the surface 0.29 eV (31%) too low and the 3 recombinations 0.28 eV (22%) too high. In rev-vdW-DF2, 29 differences between them of over 0.2 eV (0.87 on average) were 58% off, and 86% had the right sign. So rev-vdW-DF2 missed our pass mark (0.2 eV and 25%, with differences under 50% off and 85% right in sign). RPBE met it. Trends between faces are barely tested. No measured case had a halogen, a precursor or a large ligand, or was on Mo or a silicide.", "That check is of clean faces. Among spectators only two values were checked, water's binding among O on Ru and CO's barrier to burning among O on Rh (with 0.44 of a layer, against the measured 0.5), and the mean absolute error was 0.18 eV (20% of the mean size) in rev-vdW-DF2, 0.33 (37%) in r²SCAN+rVV10, 0.18 (21%) in optB88-vdW and 0.27 (30%) in RPBE. These are too few for a pass.", "A lower arrangement may exist. A fragment that is no step's reactant has seldom had such a start.", "Of 161 random states and tops on covered faces, a search twice as long from another seed found one lower by over 0.1 eV for 29 (18%), by 1.12 eV at most, and only a higher one for 25. It found one for 1 of the 2 that had none.", "In 14 random cases with no spin in the narrower cells, VASP's r²SCAN+rVV10 gave the saddles' heights over their two ends within 0.008 eV of this program's on average (1.0% of their mean size), and 0.04 eV at worst."], "outcome": "The top is a saddle that was converged on DFT's forces, with a negative curvature along its mode. DFT relaxations from its two sides gave the structures before and after it. Those could stop at 0.05 eV/Å, so either may be a shelf and no true minimum.", "top_above_the_reactants_eV": {"covered": {"rev-vdW-DF2": 0.8, "r²SCAN+rVV10": 0.89, "optB88-vdW": 0.86, "RPBE": 1.0, "range": "0.20 eV, 23% of their mean size (0.09 eV without RPBE)"}}, "top_above_the_free_molecule_eV": {"covered": {"rev-vdW-DF2": 0.25, "r²SCAN+rVV10": 0.35, "optB88-vdW": 0.21, "RPBE": 1.29, "range": "1.08 eV, 206% of their mean size (0.14 eV without RPBE)", "signs": "agree"}}, "top_above_the_products_eV": {"covered": {"rev-vdW-DF2": 1.44, "r²SCAN+rVV10": 1.68, "optB88-vdW": 1.44, "RPBE": 1.58, "range": "0.24 eV, 16% of their mean size (0.24 eV without RPBE)"}}, "reaction_energy_eV": {"covered": {"rev-vdW-DF2": -0.64, "r²SCAN+rVV10": -0.79, "optB88-vdW": -0.57, "RPBE": -0.58, "range": "0.22 eV, 34% of their mean size (0.22 eV without RPBE)", "signs": "agree"}}, "rates": {"about": "By transition-state theory, at kT/h over the highest in free energy of the top and the two sides, with no tunnelling, diffusion or count of equivalent paths. Where two fragments meet, a constant is per site, and is to be multiplied by both coverages. The adsorbate's atoms vibrate harmonically on a rigid slab, with imaginary modes and those under 50 cm⁻¹ raised to that, which understates the entropy of what is loosely bound. They leave out the layer's own vibrations and the entropy of its arrangements.", "°C": [200, 300, 400], "forward": {"rev-vdW-DF2_zero_point_change_to_the_top_eV": -0.11, "rev-vdW-DF2_prefactor_over_the_top_at_300_°C_per_s": "3.3e+12", "log10_rate_constant_per_s": {"rev-vdW-DF2": [5.2, 6.5, 7.4], "r²SCAN+rVV10": [4.2, 5.7, 6.8], "optB88-vdW": [4.5, 5.9, 7.0], "RPBE": [3.1, 4.8, 6.0], "range": [2.1, 1.7, 1.4], "range_without_RPBE": [1.0, 0.8, 0.6]}}, "backward": {"rev-vdW-DF2_zero_point_change_to_the_top_eV": -0.09, "rev-vdW-DF2_prefactor_over_the_top_at_300_°C_per_s": "9.0e+12", "log10_rate_constant_per_s": {"rev-vdW-DF2": [-1.5, 1.1, 2.9], "r²SCAN+rVV10": [-4.1, -1.0, 1.1], "optB88-vdW": [-1.4, 1.1, 2.9], "RPBE": [-2.9, -0.1, 1.9], "range": [2.7, 2.1, 1.8], "range_without_RPBE": [2.7, 2.1, 1.8]}}, "from_the_gas": {"about": "Of an ideal gas that is trapped at every collision, and then either leaves or takes this step, on 15 sites a nm².", "collisions_per_site_and_s_at_10_Pa": [4800.0, 4400.0, 4000.0], "log10_chance_per_collision": {"rev-vdW-DF2": [-6.4, -5.9, -5.5], "r²SCAN+rVV10": [-7.5, -6.8, -6.3], "optB88-vdW": [-5.9, -5.5, -5.2], "RPBE": [-17.5, -15.0, -13.3], "range": [11.6, 9.5, 8.1], "range_without_RPBE": [1.6, 1.3, 1.1]}}}, "in_rev-vdW-DF2": {"apart": {"SiH2I2*": "no bond to the slab", "H*": "H to 1 Si", "SiHI2*": "Si to 1 Si"}, "along_the_path": {"before": {"eV_against_the_top_on_the_structures_mesh": -0.79, "parting_Si2–H4_Å": 1.49, "bonded": "no bond to the slab"}, "top": {"eV_against_the_top_on_the_structures_mesh": 0.0, "parting_Si2–H4_Å": 1.72, "bonded": "H to 1 Si"}, "after": {"eV_against_the_top_on_the_structures_mesh": -1.06, "parting_Si2–H4_Å": 2.81, "bonded": "Si to 1 Si; H to 1 Si"}}, "at_the_top": {"bonds_to_the_slab_Å": {"H4–Si(l)": [1.72]}, "own_bonds_Å": {"I1–Si2": 2.5, "Si2–H3": 1.5, "Si2–H4": 1.72, "Si2–I5": 2.53}, "bader_charge_e": -0.36, "bader_charges_e": {"I1": -0.44, "Si2": 1.56, "H3": -0.61, "H4": -0.46, "I5": -0.42}, "work_function_eV": {"the_layer_alone": 5.03, "with_it": 5.11}, "wavenumbers_cm-1": "425i 21 27 31 37 51 88 254 321 358 529 638 749 1051 2070", "structure_Å": "I1 0.00 0.00 3.65; Si2 -2.36 0.77 3.37; H3 -3.01 0.34 4.66; H4 -3.01 -0.51 2.41; I5 -2.64 3.28 3.62; Si(l) -3.06 -1.53 1.03"}}, "notes": ["On the clean face's lowest proposed path DFT found no saddle, as it only falls towards the products, so there is no top to compare.", "SiH2I2* is taken as it lands from the gas, with no full bond from its Si to the slab. A form with one may be much lower, and may be the one in which it lands on another face.", "In RPBE the reactant lies above the free molecule at this structure, so barriers and rates from that state mean little there."], "run_times": ["a search for a fragment's layers with the learned potential PET-MAD (102 atoms): 2,171 s on 16 vCPUs (AMD EPYC).", "anneals by molecular dynamics, and relaxations with a learned potential, and not DFT (84 atoms): 143 s on one shared H100.", "relaxations with a learned potential, and not DFT (84 atoms): 1 s on one shared H100.", "rev-vdW-DF2 relaxation of a slab in our DFT code, 3 runs (84 atoms): 62 to 69 s each on 16 vCPUs (AMD EPYC).", "rev-vdW-DF2 single point on a slab in our DFT code, with a search for lower electronic states, 4 runs (84 to 89 atoms): 19 to 460 s each on 16 vCPUs (AMD EPYC, Intel Xeon).", "a search for a fragment's poses with the learned potential PET-MAD (89 atoms): 707 s on 16 vCPUs (Intel Xeon).", "a search for a step's saddles with the learned potential PET-MAD (89 atoms): 1,145 s on 16 vCPUs (AMD EPYC).", "rev-vdW-DF2 search for a saddle and its ends in our DFT code, with the learned potential PET-MAD choosing the steps (89 atoms): 818 s on 16 vCPUs (Intel Xeon).", "r²SCAN+rVV10 single point on a slab in our DFT code, with a search for lower electronic states, 2 runs (84 to 89 atoms): 252 to 379 s each on 16 vCPUs (Intel Xeon).", "optB88-vdW single point on a slab in our DFT code, with a search for lower electronic states, 2 runs (84 to 89 atoms): 48 to 67 s each on 16 vCPUs (AMD EPYC, Intel Xeon).", "RPBE single point on a slab in our DFT code, with a search for lower electronic states, 2 runs (84 to 89 atoms): 47 to 128 s each on 16 vCPUs (Intel Xeon).", "rev-vdW-DF2 force constants of an adsorbate by finite differences in our DFT code (89 atoms): 305 s on 16 vCPUs (AMD EPYC)."]}